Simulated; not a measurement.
{"formula": "CuNi3Se4", "space_group": "P-4m2", "property": "magnetic ground state among collinear orders", "method": {"name": "r²SCAN", "program": "dft", "known_error": "On metals of V to Ni other than oxides and halides in our tests, it told rightly whether a magnet has a net moment or is an antiferromagnet in 82 of 96, made strong magnets' net moments 14% too large on average, and gave moments to 13 of 22 that have no magnetic order. Its competing phases and elements may have used any of our builds. Put on one zero, their energies agreed within 0.13 meV per atom in nine of ten, but about one magnetic run in fifty ended in another state."}, "notes": ["The moments are spins alone, and a site's is that within a sphere whose radius is about 0.4 of its atom's shortest bond.", "A label such as Ni2 counts that element's sites, in the structure's order.", "Plain r²SCAN's moments in the antiferromagnetic metals that we tested were about right where the measured ones are large, but 1 to 2 μB too high where those are about 2 μB or less. Plain r²SCAN also gives moments, small or large, to many metals that have no magnetic order.", "Without a U, r²SCAN can turn an insulating sulfide or selenide with moments into a metal, as r²SCAN did GaV₄S₈ in our tests, though most such metals had no gap in HSE06 either."], "caution": "Some of these results are doubtful; see the notes after them.", "structure": {"cell": {"a": 3.775, "c": 10.706}, "sites": [["Cu", "1a", 0, 0, 0], ["Ni", "1d", 0, 0, 0.5], ["Ni", "2f", 0.5, 0.5, 0.2554], ["Se", "2g", 0, 0.5, 0.1331], ["Se", "2g", 0, 0.5, 0.6214]], "relaxed_in": "r²SCAN", "starting_structure": "a calculated one from the Alexandria database"}, "values": {"magnetic_order": "antiferromagnetic", "kind_of_order_is_decided_in_this_method": true, "net_moment_μB_per_formula_unit": 0.0, "site_moments_μB": {"Ni2": [0.69, -0.69]}, "list_of_orders": [{"order": "the ground state's order (spins opposed in all of the Ni2–Ni2 pairs at 3.77 Å and all at 5.24 Å)", "energy_meV_per_magnetic_atom": -13.8}, {"order": "spins opposed in all of the Ni2–Ni2 pairs at 3.77 Å and none at 5.24 Å (0.5 μB on only 2/3 of the Ni)", "energy_meV_per_magnetic_atom": -2.5}, {"order": "spins opposed in half of the Ni2–Ni2 pairs at 3.77 Å and half at 5.24 Å (0.4 μB on only 2/3 of the Ni)", "energy_meV_per_magnetic_atom": -0.3}, {"order": "spins opposed in all of the Ni1–Ni2 pairs at 3.74 Å, none of the Ni2–Ni2 pairs at 3.77 Å and none at 5.24 Å (0.3 μB on Ni)", "energy_meV_per_magnetic_atom": 0}]}, "ground_state": {"method": "r²SCAN", "program": "dft", "energy_above_hull_meV_per_atom": 93}, "notes_on_the_results": {"notes": ["By their coarse meshes of k-points, the list's energies can be several meV off.", "Spins are opposed in all of the Ni2–Ni2 pairs at 3.77 Å and in all at 5.24 Å. The spins form (111) layers 1.3 Å apart, two up and two down. Only some starts reach its moments, and DFT often gives such a metal moments that the real one lacks, so this one's may not be real.", "This is the lowest state found from 17 collinear starts. The list's distances and energies, per magnetic atom, are from rougher runs with fewer k-points, on one structure close to the final one. With the two compared states relaxed and with the full k-points, this state lies 12.6 meV per magnetic atom below the state without moments. The list leaves out further states, from +0.1 up. The atoms that count as magnetic here are 2/3 of the Ni."]}}